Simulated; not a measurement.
{"formula": "Cu2FeV3(PO4)6", "space_group": "P1", "property": "magnetic ground state among collinear orders", "method": {"name": "r²SCAN+U (U = 2.5 eV on Fe and 1 eV on V)", "program": "dft", "known_error": "On oxides and halides with a U in our tests, it told rightly whether a magnet has a net moment or is an antiferromagnet in 158 of 184, missed measured ordered moments by 0.3 μB on average, and gave an order to 10 of 11 that really have none. Its competing phases and elements may have used any of our builds. Put on one zero, their energies agreed within 0.13 meV per atom in nine of ten, but about one magnetic run in fifty ended in another state."}, "notes": ["The moments are spins alone, and a site's is that within a sphere whose radius is about 0.4 of its atom's shortest bond.", "A label such as Cu2 counts that element's sites, in the structure's order.", "r²SCAN binds monovalent Cu in oxides too weakly against divalent Cu and the metal, by about 0.1 eV for each Cu atom in our test against measurement. So it makes Cu₂O unstable against CuO and Cu, though the real one is stable.", "With a U, an order of the d orbitals can distort a crystal far more than it really does."], "caution": "Some of these results are doubtful; see the notes after them.", "values": {"magnetic_order": "ferrimagnetic", "kind_of_order_is_decided_in_this_method": false, "net_moment_μB_per_formula_unit": 5.0, "magnetisation_T": 0.14, "site_moments_μB": {"Cu2": 0.54, "Cu1": 0.44, "Fe": 4.02, "V1": -0.9, "V3": 0.81, "V2": -0.9, "O19": 0.08, "O16": 0.08, "O11": 0.08, "O3": 0.04, "O23": 0.04, "O7": 0.03, "O2": 0.08, "O17": 0.06, "O22": 0.07}, "spin_polarisation_at_fermi_level_percent": -100, "whole_band_gap_of_the_insulating_spin_eV": 1.44, "list_of_orders_from_another_structure_or_filling": [{"order": "spins opposed in none of the Cu–Fe pairs at 2.91 Å, all of the Cu–V pairs at 2.91 Å, all at 2.94 Å and 4/9 at 4.94 Å", "energy_meV_per_magnetic_atom": -17.2}, {"order": "spins opposed in all of the Cu–Fe pairs at 2.91 Å, all of the Cu–V pairs at 2.91 Å, all at 2.94 Å and 2/3 at 4.94 Å", "energy_meV_per_magnetic_atom": -16.1}, {"order": "spins opposed in none of the Cu–Fe pairs at 2.91 Å, none of the Cu–V pairs at 2.91 Å, all at 2.94 Å and 4/9 at 4.94 Å", "energy_meV_per_magnetic_atom": -15.7}, {"order": "the ground state's order (spins opposed in none of the Cu–Fe pairs at 2.91 Å, none of the Cu–V pairs at 2.91 Å, all at 2.94 Å and 2/3 at 4.94 Å)", "energy_meV_per_magnetic_atom": -10.8}, {"order": "Cu and Fe opposed to V (spins opposed in none of the Cu–Fe pairs at 2.91 Å, all of the Cu–V pairs at 2.91 Å, all at 2.94 Å and all at 4.94 Å)", "energy_meV_per_magnetic_atom": -9.6}, {"order": "Cu opposed to Fe and V (spins opposed in all of the Cu–Fe pairs at 2.91 Å, all of the Cu–V pairs at 2.91 Å, all at 2.94 Å and all at 4.94 Å)", "energy_meV_per_magnetic_atom": -8.4}, {"order": "parallel spins", "energy_meV_per_magnetic_atom": 0}, {"order": "Cu and V opposed to Fe (spins opposed in all of the Cu–Fe pairs at 2.91 Å, none of the Cu–V pairs at 2.91 Å, none at 2.94 Å and none at 4.94 Å)", "energy_meV_per_magnetic_atom": 0.6}]}, "structure": {"cell": {"a": 8.333, "b": 8.397, "c": 8.508, "alpha": 91.29, "beta": 118.85, "gamma": 119.07}, "sites": [["Cu", "1a", 0, 0, 0], ["Cu", "1a", 0.0015, 0.5015, 0.5009], ["Fe", "1a", 0.7173, 0.6423, 0.358], ["V", "1a", 0.2868, 0.8583, 0.1442], ["V", "1a", 0.2881, 0.3593, 0.6442], ["V", "1a", 0.7203, 0.1455, 0.8601], ["P", "1a", 0.2102, 0.4597, 0.2539], ["P", "1a", 0.2166, 0.9569, 0.4653], ["P", "1a", 0.4934, 0.2469, 0.0376], ["P", "1a", 0.5134, 0.7523, 0.9641], ["P", "1a", 0.793, 0.0472, 0.5387], ["P", "1a", 0.7979, 0.5417, 0.7529], ["O", "1a", 0.0236, 0.2635, 0.0892], ["O", "1a", 0.0431, 0.7625, 0.4551], ["O", "1a", 0.1792, 0.4487, 0.4203], ["O", "1a", 0.1857, 0.9386, 0.2702], ["O", "1a", 0.1905, 0.1207, 0.5006], ["O", "1a", 0.1914, 0.6237, 0.1932], ["O", "1a", 0.3123, 0.0823, 0.0551], ["O", "1a", 0.3346, 0.5852, 0.772], ["O", "1a", 0.3715, 0.3054, 0.8755], ["O", "1a", 0.385, 0.813, 0.0022], ["O", "1a", 0.4275, 0.4908, 0.3123], ["O", "1a", 0.4433, 0.0054, 0.6224], ["O", "1a", 0.5723, 0.5028, 0.6891], ["O", "1a", 0.5727, 0.0088, 0.3765], ["O", "1a", 0.6069, 0.1729, 0.991], ["O", "1a", 0.6394, 0.6987, 0.1232], ["O", "1a", 0.6767, 0.4103, 0.2268], ["O", "1a", 0.6858, 0.916, 0.9379], ["O", "1a", 0.8196, 0.8868, 0.5081], ["O", "1a", 0.821, 0.3847, 0.8259], ["O", "1a", 0.824, 0.0738, 0.7339], ["O", "1a", 0.8288, 0.5463, 0.5892], ["O", "1a", 0.9764, 0.2446, 0.5562], ["O", "1a", 0.976, 0.7382, 0.917]], "relaxed_in": "r²SCAN+U (U = 2.5 eV on Fe and 1 eV on V)", "starting_structure": "a calculated one from the Materials Project"}, "ground_state": {"method": "r²SCAN+U", "program": "dft", "energy_above_hull_meV_per_atom": 28}, "notes_on_the_results": {"notes": ["By their coarse meshes of k-points, the list's energies can be several meV off.", "The runs in the list of orders had another structure, spin state or filling of the orbitals than the ground state, so their energies don't measure the coupling of its spins.", "The polarisation is averaged over about 0.1 eV, and is negative since it favours the minority spin.", "The crystal's relaxation began in space group R3 with 36 atoms in the primitive cell, and didn't keep that symmetry.", "The magnetic order is undecided, since the lowest states are too close to rank with confidence. One of them has opposed spins and no net moment, and the values are for another. Spins are parallel out to 2.91 Å, and opposed in all of the Cu1–V1 pairs at 2.94 Å and in all of the Cu2–V2 pairs at 2.94 Å.", "This is the lowest state found from 52 collinear starts. The list's distances and energies, per Cu or Fe or V atom, are from rougher runs with fewer k-points, on the structure to which parallel spins first relaxed. With the two compared states relaxed and with the full k-points, this state lies 11.3 meV per Cu or Fe or V atom below parallel spins. The order that is lowest in the list ends 0.1 meV per Cu or Fe or V atom above this one. The list leaves out further states, from −15.3 up.", "Parallel spins gain 21 meV per Cu or Fe or V atom on leaving the crystal's symmetry, under which the electrons share a degenerate level's orbitals equally. That comes from filling some of those orbitals rather than others, together with the distortion, and mostly from the filling if the atoms hardly move. The comparison of the orders allows for it.", "The electrons with a U may settle in several states, and this is the lowest that a search found in this cell. The orbitals with a U have less symmetry than the starting structure, and the atoms were free to follow.", "The ground state's Fermi level lies about 0.1 eV above a gap of about 0.4 eV, with 1 electron between them for every 36 atoms. It is a half-metal, with its gap in the majority spin.", "The crystal comes out as a metal with its U, which suits insulators: a U favours moments, and an order of charges or orbitals that would open a gap can be missed."]}}